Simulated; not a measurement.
{"series": "cyclo[C(CHC)CHCHCHCHCH]* → cyclo[C(CHC)CHCCHCHCH]* + H*, on the clean faces of conductors", "what_changes": "the face", "about": "These values are gathered from the members' own records, and the series may have further members that aren't given here. A pair of members is compared in the methods that have both. The methods disagree on it if two put it in opposite orders, each by more than any stated margin, and it's otherwise too close to tell if one is within that margin. Signs are counted likewise. A percentage is null where the mean size is within the margin. Agreement between methods doesn't show that they're right.", "quantities": [{"quantity": "the reaction's energy, in eV", "methods_and_checks": ["Plane-wave PAW DFT. rev-vdW-DF2 made the structures and vibrations, from starts that learned potentials proposed, and r²SCAN+rVV10, optB88-vdW and RPBE are single points on those structures. optB88-vdW is close kin to rev-vdW-DF2, so their agreement shows little, and RPBE has no dispersion, so it binds large fragments too weakly. A star marks what is adsorbed. Each fragment is alone in its cell on a clean face, where a film that grows is crowded and rough. Energies are electronic, with no zero-point energy unless they say so. Against 9 binding energies of H, O and small molecules on Ru, Rh and Ir, derived from measurements, the mean absolute error was 0.33 eV (29% of the mean size) in rev-vdW-DF2, 0.49 (43%) in r²SCAN+rVV10, 0.33 (29%) in optB88-vdW and 0.29 (25%) in RPBE. In rev-vdW-DF2, all of them were too strong. RPBE's error is mostly that of NH₃ and two alkanes, which it binds too weakly or not at all. In rev-vdW-DF2, 7 differences between them of over 0.2 eV (0.61 on average) were 25% off, and 100% had the right sign. So rev-vdW-DF2 missed our pass mark (0.2 eV and 25%, with differences under 50% off and 85% right in sign). Trends between faces are barely tested. No measured case had a halogen, a precursor or a large ligand, or was on Mo or a compound."], "members": [{"member": "Ru(0001)", "rev-vdW-DF2": 0.3, "r²SCAN+rVV10": 0.29, "optB88-vdW": 0.38, "RPBE": 0.37}, {"member": "Ru(10-11)", "rev-vdW-DF2": 0.23, "r²SCAN+rVV10": 0.18, "optB88-vdW": 0.36, "RPBE": 0.39}], "agreement": {"margin": 0.05, "all methods but RPBE": {"on_each_member's_sign": {"agree": 2, "disagree": 0}, "on_each_pair's_order": {"agree": 0, "disagree": 0, "too_close_to_tell": 1}}, "all methods": {"on_each_member's_sign": {"agree": 2, "disagree": 0}, "on_each_pair's_order": {"agree": 0, "disagree": 0, "too_close_to_tell": 1}}, "r²SCAN+rVV10 against rev-vdW-DF2": {"on_each_member's_sign": {"agree": 2, "disagree": 0}, "on_each_pair's_order": {"agree": 1, "disagree": 0}, "mean_difference": -0.03, "mean_absolute_difference_as_percent_of_the_mean_size": 11.3, "mean_absolute_difference_in_changes_between_members_as_percent_of_their_mean_size": 57.1}, "optB88-vdW against rev-vdW-DF2": {"on_each_member's_sign": {"agree": 2, "disagree": 0}, "on_each_pair's_order": {"agree": 0, "disagree": 0, "too_close_to_tell": 1}, "mean_difference": 0.105, "mean_absolute_difference_as_percent_of_the_mean_size": 39.6, "mean_absolute_difference_in_changes_between_members_as_percent_of_their_mean_size": 71.4}, "RPBE against rev-vdW-DF2": {"on_each_member's_sign": {"agree": 2, "disagree": 0}, "on_each_pair's_order": {"agree": 0, "disagree": 0, "too_close_to_tell": 1}, "mean_difference": 0.115, "mean_absolute_difference_as_percent_of_the_mean_size": 43.4, "mean_absolute_difference_in_changes_between_members_as_percent_of_their_mean_size": 128.6}}}, {"quantity": "the barrier, as the rise from the reactants to the highest of them, the top and the products, in eV", "methods_and_checks": ["Plane-wave PAW DFT. rev-vdW-DF2 made the structures and vibrations, from starts that learned potentials proposed, and r²SCAN+rVV10, optB88-vdW and RPBE are single points on those structures. optB88-vdW is close kin to rev-vdW-DF2, so their agreement shows little, and RPBE has no dispersion, so it binds large fragments too weakly. A star marks what is adsorbed. Each fragment is alone in its cell on a clean face, where a film that grows is crowded and rough. Energies are electronic, with no zero-point energy unless they say so. Against 15 barriers of small molecules on Ru, Rh, Ir and NiAl, derived from measurements (three are those of functionals that match molecular beams, one of them RPBE), the mean absolute error was 0.41 eV (46% of the mean size) in rev-vdW-DF2, 0.50 (55%) in r²SCAN+rVV10, 0.35 (39%) in optB88-vdW and 0.16 (18%) in RPBE. On average rev-vdW-DF2 put the 7 from the gas 0.56 eV (77%) too low, the 5 splittings on the surface 0.29 eV (31%) too low and the 3 recombinations 0.28 eV (22%) too high. In rev-vdW-DF2, 29 differences between them of over 0.2 eV (0.87 on average) were 58% off, and 86% had the right sign. So rev-vdW-DF2 missed our pass mark (0.2 eV and 25%, with differences under 50% off and 85% right in sign). RPBE met it. Trends between faces are barely tested. No measured case had a halogen, a precursor or a large ligand, or was on Mo or a silicide."], "members": [{"member": "Ru(0001)", "rev-vdW-DF2": 0.85, "r²SCAN+rVV10": 0.88, "optB88-vdW": 0.93, "RPBE": 0.92}, {"member": "Ru(10-11)", "rev-vdW-DF2": 0.83, "r²SCAN+rVV10": 0.85, "optB88-vdW": 0.96, "RPBE": 1.01}], "agreement": {"margin": 0.05, "all methods but RPBE": {"on_each_member's_sign": {"agree": 2, "disagree": 0}, "on_each_pair's_order": {"agree": 0, "disagree": 0, "too_close_to_tell": 1}}, "all methods": {"on_each_member's_sign": {"agree": 2, "disagree": 0}, "on_each_pair's_order": {"agree": 0, "disagree": 0, "too_close_to_tell": 1}}, "r²SCAN+rVV10 against rev-vdW-DF2": {"on_each_member's_sign": {"agree": 2, "disagree": 0}, "on_each_pair's_order": {"agree": 0, "disagree": 0, "too_close_to_tell": 1}, "mean_difference": 0.025, "mean_absolute_difference_as_percent_of_the_mean_size": 3.0, "mean_absolute_difference_in_changes_between_members_as_percent_of_their_mean_size": null}, "optB88-vdW against rev-vdW-DF2": {"on_each_member's_sign": {"agree": 2, "disagree": 0}, "on_each_pair's_order": {"agree": 0, "disagree": 0, "too_close_to_tell": 1}, "mean_difference": 0.105, "mean_absolute_difference_as_percent_of_the_mean_size": 12.5, "mean_absolute_difference_in_changes_between_members_as_percent_of_their_mean_size": null}, "RPBE against rev-vdW-DF2": {"on_each_member's_sign": {"agree": 2, "disagree": 0}, "on_each_pair's_order": {"agree": 0, "disagree": 0, "too_close_to_tell": 1}, "mean_difference": 0.125, "mean_absolute_difference_as_percent_of_the_mean_size": 14.9, "mean_absolute_difference_in_changes_between_members_as_percent_of_their_mean_size": null}}}]}